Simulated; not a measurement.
{"formula": "CaCF", "space_group": "C2/m", "property": "electric field gradients and quadrupole couplings", "method": {"name": "r²SCAN", "program": "dft", "known_error": "In our tests on 74 crystals, 83 quadrupole couplings of various elements lay typically 10% from the measured ones, and within 25% four times in five, though small ones can be far off."}, "notes": ["The gradients are for atoms at rest. Vzz is the tensor's principal value of largest size. A coupling is the size of eQVzz/h, for the isotope's tabulated quadrupole moment Q (Stone, IAEA, INDC(NDS)-0833, 2021).", "The remaining notes are on the crystal's structure and ground state.", "The gap in r²SCAN is typically 20 to 30% too narrow, by our tests."], "values": {"sites": {"Ca": {"Vzz_1e21_V_per_m2": -1.18, "asymmetry": 0.29, "Vzz_axis": "along its bonds to C and F", "isotope": "43Ca", "quadrupole_coupling_size_MHz": 1.17, "highest_NQR_line_MHz": 0.247}, "C": {"Vzz_1e21_V_per_m2": -6.85, "asymmetry": 0.03}, "F": {"Vzz_1e21_V_per_m2": -0.74, "asymmetry": 0.29}}}, "structure": {"cell": {"a": 6.716, "b": 3.851, "c": 6.878, "beta": 95.93}, "sites": [["Ca", "4i", 0.1462, 0, 0.2696], ["C", "4i", 0.448, 0, 0.07], ["F", "4i", 0.179, 0, 0.6126]], "relaxed_in": "r²SCAN", "starting_structure": "a calculated one from the Alexandria database"}, "ground_state": {"method": "r²SCAN", "program": "dft", "energy_above_hull_meV_per_atom": 63, "magnetic_order": "none"}, "run_times": {"this_property": ["r²SCAN single point with electric field gradients (6 atoms, 500 k-points): 7 s on 4 vCPUs (AMD EPYC)."]}}